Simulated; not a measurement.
{"formula": "Na(CH4ON2)Cl·H2O", "space_group": "C2", "property": "electronic permittivity and Born charges", "method": {"name": "HSE06 perturbation theory, with the ions held, on the structure from r²SCAN+rVV10", "program": "dft", "known_error": "In our tests of HSE06 on 19 crystals without moments, the electronic permittivity was typically 2% from the measured one, and at worst 35% too low, but no tested crystal was molecular or hydrogen-bonded."}, "notes": ["The indices and the reflectance, at normal incidence, hold well below the gap and above the vibrations, and the polarisability is by Clausius and Mossotti's relation. A single permittivity is a mean over directions, and the single index and the reflectance follow from the mean electronic permittivity. The principal indices are listed lowest first, and the birefringence is their spread.", "Tensors have x along a and y in the plane of a and b, and a Born tensor is that of the atom at its site's listed position, with a row for each direction of the field. An element's sites are numbered in the structure's order.", "The structure's stability wasn't tested in HSE06.", "The remaining notes are on the crystal's structure and ground state.", "The gap in r²SCAN+rVV10 is typically 20 to 30% too narrow, by our tests."], "values": {"electronic_permittivity": 2.27, "refractive_index": 1.51, "principal_refractive_indices": [1.474, 1.49, 1.555], "birefringence": 0.081, "reflectance_below_the_gap": 0.041, "electronic_polarisability_Å3_per_formula_unit": 9.87, "electronic_permittivity_tensor": [[2.38, 0, 0.09], [0, 2.22, 0], [0.09, 0, 2.21]], "born_charges_e": [{"site": "Na", "mean": 1.12, "tensor": [[1.21, -0.02, 0.05], [-0.01, 1.05, 0.04], [0.06, 0.07, 1.1]]}, {"site": "C", "mean": 1.91, "tensor": [[2.5, 0.37, 0.51], [0.45, 1.61, -0.91], [0.47, -1.04, 1.63]]}, {"site": "O1", "mean": -1.09, "tensor": [[-1.24, 0, -0.12], [0, -1.04, 0], [-0.13, 0, -0.99]]}, {"site": "O2", "mean": -1.07, "tensor": [[-1.25, 0, -0.15], [0, -1.14, 0], [-0.14, 0, -0.84]]}, {"site": "O3", "mean": -1.39, "tensor": [[-2.12, -0.19, -0.59], [-0.11, -0.98, 0.07], [-0.6, 0.09, -1.07]]}, {"site": "N1", "mean": -1.1, "tensor": [[-0.82, 0.05, -0.15], [0.02, -1.16, 0.54], [-0.08, 0.56, -1.33]]}, {"site": "N2", "mean": -1.1, "tensor": [[-1.17, -0.44, 0.15], [-0.4, -1.21, 0.25], [0.18, 0.35, -0.93]]}, {"site": "H1", "mean": 0.57, "tensor": [[0.66, 0.4, 0.11], [0.27, 0.65, 0.12], [0.12, 0.16, 0.41]]}, {"site": "H2", "mean": 0.54, "tensor": [[0.66, -0.35, 0.11], [-0.32, 0.62, -0.11], [0.1, -0.12, 0.34]]}, {"site": "H3", "mean": 0.44, "tensor": [[0.35, 0.21, -0.21], [0.24, 0.52, -0.16], [-0.27, -0.18, 0.44]]}, {"site": "H4", "mean": 0.45, "tensor": [[0.15, -0.01, 0.01], [-0.09, 0.44, -0.23], [0.05, -0.24, 0.75]]}, {"site": "H5", "mean": 0.41, "tensor": [[0.66, 0.04, 0.07], [0.01, 0.26, 0.05], [0.08, 0.09, 0.33]]}, {"site": "H6", "mean": 0.38, "tensor": [[0.46, 0.13, 0.16], [0.12, 0.34, -0.07], [0.12, -0.04, 0.35]]}, {"site": "Cl", "mean": -1.15, "tensor": [[-1.29, 0.02, -0.08], [-0.02, -1.04, 0.21], [-0.11, 0.16, -1.11]]}]}, "structure": {"cell": {"a": 18.275, "b": 5.074, "c": 6.353, "beta": 109.27}, "sites": [["Na", "4c", 0, 0, 0.2379], ["C", "4c", 0.1622, 0.7943, 0.1704], ["O", "2a", 0, 0.3517, 0], ["O", "2b", 0, 0.6836, 0.5], ["O", "4c", 0.0895, 0.8001, 0.0839], ["N", "4c", 0.1976, 0.6233, 0.3338], ["N", "4c", 0.2073, 0.963, 0.105], ["H", "4c", 0.0433, 0.4763, 0.0413], ["H", "4c", 0.0441, 0.563, 0.5461], ["H", "4c", 0.165, 0.4971, 0.389], ["H", "4c", 0.1823, 0.0683, 0.9642], ["H", "4c", 0.2559, 0.6006, 0.3861], ["H", "4c", 0.2343, 0.4527, 0.8289], ["Cl", "4c", 0.117, 0.2161, 0.6066]], "relaxed_in": "r²SCAN+rVV10", "starting_structure": "a measured one from the Crystallography Open Database"}, "ground_state": {"method": "r²SCAN+rVV10", "program": "dft", "energy_above_hull_meV_per_atom": 20, "magnetic_order": "none"}, "notes_on_the_results": {"notes": ["The remaining notes are on the crystal's structure and ground state.", "Its volume ends 6% smaller than in the measured structure from which it began. The calculation leaves out thermal and zero-point expansion."]}, "run_times": {"this_property": ["HSE06 single point (26 atoms, 9 k-points): 11 s on 16 vCPUs (AMD EPYC).", "HSE06 DFPT permittivity and Born charges with their ground state (26 atoms, 9 k-points, further k-points of its own for the field's response): 39 s on 16 vCPUs (AMD EPYC).", "Together these used 13 vCPU-minutes."]}}